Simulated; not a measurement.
{"formula": "NaSrLaH6", "space_group": "P3", "property": "electric field gradients and quadrupole couplings", "method": {"name": "r²SCAN", "program": "dft", "known_error": "In our tests on 74 crystals, 83 quadrupole couplings of various elements lay typically 10% from the measured ones, and within 25% four times in five, though small ones can be far off."}, "notes": ["The gradients are for atoms at rest. Vzz is the tensor's principal value of largest size. A coupling is the size of eQVzz/h, for the isotope's tabulated quadrupole moment Q (Stone, IAEA, INDC(NDS)-0833, 2021). A site's number counts its element's sites in the structure's order.", "Our tests had no ²H.", "The remaining notes are on the crystal's structure and ground state.", "The gap in r²SCAN is typically 20 to 30% too narrow, by our tests."], "caution": "Some of these results are doubtful; see the notes after them.", "structure": {"cell": {"a": 6.122, "c": 3.852}, "sites": [["Na", "1a", 0, 0, 0], ["Sr", "1b", "1/3", "2/3", 0.1914], ["La", "1c", "2/3", "1/3", 0.6748], ["H", "3d", 0.0752, 0.7002, 0.6902], ["H", "3d", 0.4103, 0.1057, 0.1724]], "relaxed_in": "r²SCAN", "starting_structure": "a calculated one, made by putting other elements into a structure from the Materials Project or the Crystallography Open Database and relaxing it with the learned potential PET-OMat"}, "values": {"sites": {"Na": {"Vzz_1e21_V_per_m2": 1.03, "asymmetry": 0.0, "Vzz_axis": "along c", "isotope": "23Na", "quadrupole_coupling_size_MHz": 2.58, "highest_NQR_line_MHz": 1.29}, "Sr": {"Vzz_1e21_V_per_m2": -0.58, "asymmetry": 0.0, "isotope": "87Sr", "quadrupole_coupling_size_MHz": 4.26, "highest_NQR_line_MHz": 0.71}, "La": {"Vzz_1e21_V_per_m2": -9.44, "asymmetry": 0.0, "isotope": "139La", "quadrupole_coupling_size_MHz": 47.0, "highest_NQR_line_MHz": 10.1}, "H1": {"Vzz_1e21_V_per_m2": 0.133, "asymmetry": 0.86, "isotope": "2H", "quadrupole_coupling_size_MHz": 0.0092, "highest_NQR_line_MHz": 0.0089}, "H2": {"Vzz_1e21_V_per_m2": -0.16, "asymmetry": 0.31, "isotope": "2H", "quadrupole_coupling_size_MHz": 0.011, "highest_NQR_line_MHz": 0.009}}}, "ground_state": {"method": "r²SCAN", "program": "dft", "energy_above_hull_meV_per_atom": 10, "magnetic_order": "none"}, "notes_on_the_results": {"notes": ["Where the asymmetry is near 1, Vzz's sign and axis say little."]}, "run_times": {"this_property": ["r²SCAN single point with electric field gradients (9 atoms, 288 k-points): 11 s on 4 vCPUs (Intel Xeon)."]}}